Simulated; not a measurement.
{"formula": "Zr4IrAu", "space_group": "F-43m", "property": "magnetic ground state among collinear orders", "method": {"name": "r²SCAN", "program": "dft", "known_error": "On metals with no moment on V to Ni or in an f shell in our tests, it told rightly whether a magnet has a net moment or is an antiferromagnet in 4 of 7, gave moments to 7 of 18 that have no magnetic order, and made weak magnets' moments several times too large. Its competing phases and elements may have used any of our builds. Put on one zero, their energies agreed within 0.13 meV per atom in nine of ten, but about one magnetic run in fifty ended in another state."}, "notes": ["The moments are spins alone, and a site's is that within a sphere whose radius is about 0.4 of its atom's shortest bond.", "A label such as Zr2 counts that element's sites, in the structure's order.", "The values with spin–orbit coupling rest on a further run, with no atom moved and the spins started along c. All the others leave it out.", "The polarisation is averaged over about 0.1 eV."], "caution": "Some of these results are doubtful; see the notes after them.", "structure": {"cell": {"a": 12.619}, "sites": [["Zr", "16e", 0.1139, 0.1139, 0.1139], ["Zr", "24f", 0.3119, 0, 0], ["Zr", "24g", 0.5649, 0.25, 0.25], ["Ir", "16e", 0.8973, 0.8973, 0.8973], ["Au", "16e", 0.3396, 0.3396, 0.3396]], "relaxed_in": "r²SCAN", "starting_structure": "a calculated one from the Alexandria database"}, "values": {"magnetic_order": "ferromagnetic", "kind_of_order_is_decided_in_this_method": true, "net_moment_μB_per_formula_unit": 0.55, "magnetisation_T": 0.051, "site_moments_μB": {"Zr2": 0.18}, "spin_polarisation_at_fermi_level_percent": 17, "with_spin_orbit": {"sizes_of_spin_moments_μB": {"Zr": {"from": 0.01, "to": 0.17}}, "net_spin_moment_μB_per_formula_unit": 0.5}, "without_it_on_the_same_k_points": {"sizes_of_spin_moments_μB": {"Zr": {"from": 0.02, "to": 0.18}}, "net_spin_moment_μB_per_formula_unit": 0.54}, "list_of_orders": [{"order": "parallel spins", "energy_meV_per_magnetic_atom": 0}, {"order": "spins opposed in half of the Zr2–Zr2 pairs at 3.36 Å, none at 5.57 Å and half at 6.50 Å (0.2 μB on only half of the Zr)", "energy_meV_per_magnetic_atom": 6.6}, {"order": "spins opposed in none of the Zr2–Zr2 pairs at 3.36 Å, half at 5.57 Å and half at 6.50 Å (0.2 μB on only half of the Zr)", "energy_meV_per_magnetic_atom": 7.5}, {"order": "spins opposed in none of the Zr2–Zr2 pairs at 3.36 Å, none at 5.57 Å and half at 6.50 Å (0.2 μB on only 2/3 of the Zr)", "energy_meV_per_magnetic_atom": 8.5}]}, "ground_state": {"method": "r²SCAN", "program": "dft", "energy_above_hull_meV_per_atom": 31}, "notes_on_the_results": {"notes": ["By their coarse meshes of k-points, the list's energies can be several meV off.", "DFT often gives a metal weak moments that the real one lacks, so this one's may not be real.", "This is the lowest state found from eight collinear starts. The list's distances and energies, per magnetic atom, are from rougher runs with fewer k-points, on the structure relaxed from parallel spins. With the full k-points, and relaxed only where that promised a gain, the best other state lies 6.5 meV per magnetic atom higher. The list leaves out the state without moments, which lies at +11.8. The atoms that count as magnetic here are 3/8 of the Zr.", "It isn't a half-metal: the minority spin has a gap of 0.10 eV, but the Fermi level lies 0.11 eV below it."]}}